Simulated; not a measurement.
{"title": "Further dissociation, on bare Ge(100), with buckled dimers (p(2×2)): first Ti(NMe₂)₄ dissociates at its bond to NMe₂; and in this step the fragment gives NMe₂ to the face", "sort": "further dissociation", "process": "Steps of this sort occur in chemical vapour and atomic layer deposition. These molecules and this surface are one of many combinations that were calculated for comparison, and need not be a working process.", "equation": "Ti(NMe₂)₃* → Ti(NMe₂)₂* + NMe₂*", "notation": "A star marks what is bound to the surface. NMe₂ is dimethylamido.", "surface": "bare Ge(100), with buckled dimers (p(2×2)), carrying the product of Ti(NMe₂)₄ → Ti(NMe₂)₃* + NMe₂*. Its Ti atom is bonded to one Ge of the face's own", "molecules": ["Ti(NMe₂)₄, tetrakis(dimethylamido)titanium (TDMAT)"], "series": [{"series": "on several surfaces: first Ti(NMe₂)₄ dissociates at its bond to NMe₂; and in this step the fragment gives NMe₂ to the face", "what_changes": "the surface", "here": "bare Ge(100), with buckled dimers (p(2×2))"}, {"series": "on bare Ge(100), with buckled dimers (p(2×2)): first M(NMe₂)₄ dissociates at its bond to NMe₂; and in this step the fragment gives NMe₂ to the face", "what_changes": "the central atom M", "here": "Ti"}, {"series": "on bare Ge(100), with buckled dimers (p(2×2)): first TiL₄ dissociates at its bond to L; and in this step the fragment gives L to the face", "what_changes": "the ligand L", "here": "NMe₂"}, {"series": "on bare Ge(100), with buckled dimers (p(2×2)): Ti(NMe₂)₄ loses one NMe₂ after another, the first as it arrives from the gas", "what_changes": "the number of ligands already lost", "here": 1}], "method": {"slab": "The slab was cut from the bulk crystal, with 7 atomic layers and an H-capped back. The lowest 2 layers and their H are held. The cell has r²SCAN+rVV10's own lattice constants. The p(2×2) buckling stands in for the real face's closely related c(4×2). For this record DFT relaxed all but the 32 held atoms of the slab's 109 (TiGe₅₆C₈H₄₀N₄), in a periodic cell of 11.31 by 11.31 Å at 90° (1.28 nm²) that is 27.5 Å high.", "dft": "Plane-wave PAW DFT in our DFT code, with a cutoff of 510 eV (around which the plane waves fade out), a 2×2 mesh of k-points shifted from Γ by 0.5 and 0.5 of a step, Gaussian smearing of 0.01 eV and a dipole correction. Structures were converged on r²SCAN+rVV10's own forces, to 0.03 eV/Å unless a doubt says otherwise, by our optimiser, in which a learned potential only chooses the next point. Each energy is then a single point with a search for lower electronic states, magnetic ones included. The values in HSE06-D3(BJ), rev-vdW-DF2 and RPBE are such single points on r²SCAN+rVV10's structures, and not those methods' own minima or saddles. RPBE has no dispersion term, so can put a state that dispersion binds, as it does a large adsorbed molecule, far too high.", "search": "Paths were searched with the potential PET-MAD (PET-MAD-S 1.6, learned from r²SCAN without spin), with D3(BJ) added. From 6 choices of reacting atoms it relaxed 282 poses with the bonds half made, tried to climb from 58 of them to saddles, and drove the bonds from 52 other starts, and found 3 paths, repeats included. The choices were of these sorts: towards a Ge atom bonded to three Ge and one N, with the Ti brought to a Ge atom bonded to three Ge; towards a Ge atom bonded to three Ge; towards a Ge atom bonded to three Ge, with the Ti brought to a Ge atom bonded to three Ge. A second learned potential made 177 further searches for saddles. The path that is given began as the second potential's proposal. 2 of the lowest paths were then tried in DFT. The record gives one that runs downhill from the gas if there is one, and otherwise the lowest, preferring those without side reactions. Each saddle has a negative curvature in DFT, and was followed down on both sides. A lower path, or another reaction altogether, may exist.", "zero_point_terms": "They are harmonic, from the vibrations of 18 atoms at and around the reacting bonds, with all the others held. Each is for r²SCAN+rVV10's own states, and needn't suit a method whose value is between others.", "warnings": "The optimiser's points go through the program's interface for dynamics, which can warn of a trajectory's energy whenever the search jumps to an unrelated structure. A real change of electronic state at a given structure shows against its single point, and is then listed as a doubt."}, "known_errors": ["This sort of step hasn't been checked against measurements. Where 17 of our saddles' energies from the gas were set against experiments, mostly for small molecules on silicon and metals, r²SCAN+rVV10 was off by 0.38 eV on average (70% of their mean size), and too low in 16. On the same structures the error was 0.30 eV (55%) in rev-vdW-DF2, 0.28 eV (51%) in RPBE.", "In 97 random steps of this kind, searched with one potential, a second search with twice the tries found a path more than 0.1 eV lower, or one with no barrier, in 16, where barriers averaged 0.9 eV. Three slower ones hadn't ended, and neither search can find a mechanism that wasn't among its routes.", "On our structures, mostly of non-metals, VASP's single points repeated 133 of r²SCAN+rVV10's barriers to 0.008 eV on average (1% of their mean size), and 159 reaction energies to 0.012 eV (1%). A finer k-mesh moved such values by under 0.01 eV on average (under 1%), and by 0.17 eV at most.", "Energies are electronic ones, extrapolated to no smearing, with no zero-point, thermal or entropy terms and no spin–orbit coupling. They hold for this slab and coverage, and the slab's size wasn't varied for this case."], "reacting_bonds": {"site_and_mechanism": "towards a Ge atom bonded to three Ge", "bonds_to_form": ["N93–Ge52"], "bonds_to_break": ["Ti73–N93"]}, "outcome": "One saddle was found on the path.", "values": [{"quantity": "barrier", "definition": "The energy of the saddle less that of the surface before the step. The path itself starts 0.07 eV above the latter, and no barrier between those two was calculated.", "eV": {"r²SCAN+rVV10": 3.1, "HSE06-D3(BJ)": 3.25, "rev-vdW-DF2": 2.77, "RPBE": 3.02}, "agreement": "The slab's 3 methods with dispersion span 0.48 eV, or 15% of r²SCAN+rVV10's value.", "zero_point_term_to_add_eV": {"r²SCAN+rVV10": -0.11}}, {"quantity": "reverse barrier", "definition": "The energy of the saddle less that of the path's end.", "eV": {"r²SCAN+rVV10": 0.07, "HSE06-D3(BJ)": 0.13, "rev-vdW-DF2": 0.09, "RPBE": 0.11}, "agreement": "The slab's 3 methods with dispersion span 0.06 eV.", "zero_point_term_to_add_eV": {"r²SCAN+rVV10": -0.04}}, {"quantity": "reaction energy", "definition": "The energy of the path's end less that of the surface before the step. It's negative where the step releases energy. The product is the minimum in which this path ends, and may not be the lowest.", "eV": {"r²SCAN+rVV10": 3.03, "HSE06-D3(BJ)": 3.12, "rev-vdW-DF2": 2.68, "RPBE": 2.91}, "agreement": "The slab's 3 methods with dispersion agree on the sign, and span 0.44 eV, or 15% of r²SCAN+rVV10's value. RPBE, without dispersion, has the same sign as r²SCAN+rVV10.", "zero_point_term_to_add_eV": {"r²SCAN+rVV10": -0.07}}, {"quantity": "reaction energy to the lowest product found", "definition": "The same equation's energy, to the lowest product of a separate search over sites and conformers, which a learned potential proposed and DFT relaxed. No path to that product was calculated. This case's series take this value. Its route or site, before it relaxed: towards a Ge atom bonded to three Ge. In it Ge52 is bonded to N93, Ge45, Ge44 and Ge49; Ti73 is bonded to N102, N84, Ge50, C103, Ge42 and Ge43; N93 is bonded to C94, C92 and Ge52.", "eV": {"r²SCAN+rVV10": 1.22, "HSE06-D3(BJ)": 1.33, "rev-vdW-DF2": 1.06, "RPBE": 1.18}, "agreement": "The slab's 3 methods with dispersion agree on the sign, and span 0.27 eV, or 22% of r²SCAN+rVV10's value. RPBE, without dispersion, has the same sign as r²SCAN+rVV10."}], "rate_constants": {"about": "log₁₀ of rates in s⁻¹ over one saddle at one site, by harmonic transition-state theory. Each takes its method's energies, and r²SCAN+rVV10's quantum vibrations of the atoms that the zero-point terms cover, with those under 50 cm⁻¹ raised to that. The spread is that of the methods with dispersion. It isn't the whole error, since tunnelling, other paths, anharmonic motion and the other atoms' entropy are left out. None is given where a barrier is too low for the theory, or from a molecule that the method binds by under 3kT. They haven't been checked against measurements, and aren't rates of growth or etching.", "tables": [{"of": "From the surface before the step over the saddle.", "rates": [{"celsius": 100, "log10_per_second": {"r²SCAN+rVV10": -27.6, "HSE06-D3(BJ)": -29.7, "rev-vdW-DF2": -23.1, "RPBE": -26.5}, "spread_in_decades": 6.6}, {"celsius": 200, "log10_per_second": {"r²SCAN+rVV10": -19.0, "HSE06-D3(BJ)": -20.6, "rev-vdW-DF2": -15.5, "RPBE": -18.1}, "spread_in_decades": 5.1}, {"celsius": 300, "log10_per_second": {"r²SCAN+rVV10": -13.4, "HSE06-D3(BJ)": -14.8, "rev-vdW-DF2": -10.5, "RPBE": -12.7}, "spread_in_decades": 4.3}, {"celsius": 400, "log10_per_second": {"r²SCAN+rVV10": -9.5, "HSE06-D3(BJ)": -10.6, "rev-vdW-DF2": -7.0, "RPBE": -8.9}, "spread_in_decades": 3.6}]}, {"of": "Backwards from the path's end over the saddle.", "rates": [{"celsius": 100, "log10_per_second": {"r²SCAN+rVV10": null, "HSE06-D3(BJ)": 11.3, "rev-vdW-DF2": 11.9, "RPBE": 11.7}}, {"celsius": 200, "log10_per_second": {"r²SCAN+rVV10": null, "HSE06-D3(BJ)": 11.6, "rev-vdW-DF2": null, "RPBE": 11.9}}, {"celsius": 300, "log10_per_second": {"r²SCAN+rVV10": null, "HSE06-D3(BJ)": 11.8, "rev-vdW-DF2": null, "RPBE": 12.0}}, {"celsius": 400, "log10_per_second": {"r²SCAN+rVV10": null, "HSE06-D3(BJ)": 11.9, "rev-vdW-DF2": null, "RPBE": 12.1}}]}]}, "notes": ["The path was built on another form of the surface, to which the potential relaxed it. In DFT that lies 0.02 eV above the prepared one, whose place it takes as the reference.", "HSE06-D3(BJ)'s values are less sure, since the program warned of the saddle (dispersion reference change)."], "states": {"about": "All of these are r²SCAN+rVV10's, unless a key names another method. An atom's number is its place in the cell, and a bonded neighbour is any atom within about 1.3 times the sum of the covalent radii, which at a saddle can be a mere contact. Energies count from the surface before the step, with any arriving gas far away. An imaginary wavenumber is from DFT's curvature along a direction that the optimiser's model gave, so its size is a lower limit. Bader's charges are left out where their basins were doubtful, and on a slab with covalent bonds between like atoms, where their signs can mislead. Löwdin's are on another scale, and are too positive by the electrons that their orbitals miss, as their mean shows. A slab's gap and edges are those of the whole thin slab at its k-points, surface states and underside included, so they aren't the material's own. Those points omit Γ, so they can overstate even the slab's gap, and serve only to compare states. The dipole is the whole cell's, and is positive where its positive end is on top.", "in_order": [{"state": "the surface before the step", "is": "a minimum", "energy_eV": 0.0, "lengths_Å": {"N93–Ge52": 4.77, "Ti73–N93": 1.88}, "bonded_neighbours_Å": {"Ge52": "Ge45 2.52, Ge44 2.52, Ge49 2.58", "Ti73": "N102 1.87, N93 1.88, N84 2.15, Ge50 2.59, Ge42 3.17", "N93": "C94 1.44, C92 1.45, Ti73 1.88"}, "loewdin_charges_e": {"Ge52": -0.21, "Ti73": 1.18, "N93": -0.35, "mean of all atoms": 0.03}, "gap_eV": {"r²SCAN+rVV10": 0.55, "HSE06-D3(BJ)": 0.93}, "band_edges_from_the_vacuum_eV": {"r²SCAN+rVV10": {"highest_filled": -3.63, "lowest_empty": -3.08}, "HSE06-D3(BJ)": {"highest_filled": -3.81, "lowest_empty": -2.89}}, "dipole_e_Å": 0.81}, {"state": "the path's start", "is": "a minimum", "energy_eV": 0.07, "lengths_Å": {"N93–Ge52": 4.56, "Ti73–N93": 1.87}}, {"state": "the saddle", "is": "a saddle", "energy_eV": 3.1, "lengths_Å": {"N93–Ge52": 2.08, "Ti73–N93": 3.05}, "angles_deg": {"Ti73–N93–Ge52": 93}, "imaginary_wavenumber_per_cm": 72, "bonded_neighbours_Å": {"Ge52": "N93 2.08, Ge49 2.59, Ge45 2.61, Ge44 2.92", "Ti73": "N102 1.87, N84 2.14, H98 2.03, H99 2.08, C94 2.37, Ge50 2.53, Ge42 2.78", "N93": "C94 1.40, C92 1.45, Ge52 2.08"}, "loewdin_charges_e": {"Ge52": 0.09, "Ti73": 1.14, "N93": -0.41, "mean of all atoms": 0.03}, "gap_eV": {"r²SCAN+rVV10": 0.28, "HSE06-D3(BJ)": 0.7}, "dipole_e_Å": 0.84, "other_bonds_since_the_reactants": "Ti73–C94, Ti73–H98 and Ti73–H99 formed"}, {"state": "the path's end", "is": "a minimum", "energy_eV": 3.03, "lengths_Å": {"N93–Ge52": 1.97, "Ti73–N93": 3.43}, "bonded_neighbours_Å": {"Ge52": "N93 1.97, Ge49 2.61, Ge45 2.66, Ge44 2.98", "Ti73": "N102 1.87, N84 2.09, H98 2.02, Ge50 2.55, Ge42 2.65, C94 2.58, C83 2.63", "N93": "C94 1.42, C92 1.44, Ge52 1.97"}, "loewdin_charges_e": {"Ge52": 0.14, "Ti73": 1.1, "N93": -0.4, "mean of all atoms": 0.03}, "gap_eV": {"r²SCAN+rVV10": 0.32, "HSE06-D3(BJ)": 0.52}, "dipole_e_Å": 0.8, "other_bonds_since_the_reactants": "Ti73–H98 formed"}]}, "structures": {"about": "Positions in Å of the reacting groups and the atoms that hold them, with the vacuum along +z. The slab is periodic in its plane, so two bonded atoms may be printed a cell apart. The minima and saddles are r²SCAN+rVV10's.", "the path's start": "Ge42 7.22 7.00 13.99; Ge44 7.13 1.60 14.05; Ge45 9.75 4.24 14.03; Ge49 6.33 4.99 15.15; Ge50 9.07 7.93 15.43; Ge52 8.14 3.23 15.68; Ti73 7.39 7.18 17.26; C83 4.56 6.60 16.69; N84 5.78 5.81 16.91; C92 8.71 5.20 18.96; N93 8.36 6.59 18.75; C94 8.86 7.44 19.81; H98 8.66 8.49 19.60; H99 8.41 7.18 20.78; N102 6.52 8.68 17.95", "the saddle": "Ge42 7.16 7.05 14.01; Ge44 7.29 1.72 14.11; Ge45 9.77 4.27 14.21; Ge49 6.28 4.98 15.19; Ge50 9.16 7.97 15.33; Ge52 8.21 3.56 16.18; Ti73 7.25 7.16 16.78; C83 4.31 6.56 16.53; N84 5.55 5.85 16.84; C92 8.50 3.78 19.08; N93 8.54 4.64 17.92; C94 8.64 5.99 18.30; H98 9.08 6.62 17.48; H99 7.65 6.45 18.69; N102 6.62 8.77 17.52", "the path's end": "Ge42 7.10 7.01 13.95; Ge44 7.30 1.73 14.11; Ge45 9.75 4.24 14.23; Ge49 6.31 4.94 15.22; Ge50 9.16 7.90 15.28; Ge52 8.23 3.54 16.29; Ti73 7.01 7.43 16.57; C83 4.47 6.74 16.57; N84 5.63 5.89 16.88; C92 8.70 3.84 19.11; N93 8.44 4.62 17.92; C94 8.41 6.01 18.21; H98 8.70 6.62 17.30; H99 7.47 6.36 18.69; N102 6.69 9.06 17.44"}, "run_times": ["search for the lowest product with the learned potential PET-MAD and D3(BJ), 2 runs (109 atoms): 663 to 777 s each on 16 vCPUs (AMD EPYC).", "first guesses at the step's saddles with the learned potential PET-MAD and D3(BJ), 2 runs (109 atoms): 514 to 616 s each on 16 vCPUs (AMD EPYC).", "relaxations with a learned potential, and not DFT, 2 runs (109 atoms): 34 to 64 s each on one shared H100.", "checks of the proposed structures with the learned potential PET-MAD and D3(BJ), 2 runs (109 atoms): 40 to 199 s each on 8 vCPUs (AMD EPYC, Intel Xeon).", "r²SCAN+rVV10 relaxation in our DFT code, with the learned potential PET-MAD choosing the steps, 10 runs (72 to 109 atoms): 51 to 350 s each on 16 vCPUs (AMD EPYC, Intel Xeon).", "r²SCAN+rVV10 single point in our DFT code, with a search for lower electronic states, 13 runs (72 to 109 atoms): 140 to 778 s each on 16 vCPUs (AMD EPYC, Intel Xeon, Intel Xeon 6975P-C).", "r²SCAN+rVV10 relaxation of a molecule in our DFT code, with the learned potential PET-MAD choosing the steps (37 atoms): 38 s on 16 vCPUs (AMD EPYC).", "r²SCAN+rVV10 single point of a molecule in our DFT code, with a search for lower electronic states (37 atoms): 40 s on 16 vCPUs (AMD EPYC).", "search for the step's paths with the learned potential PET-MAD and D3(BJ) (109 atoms): 15,943 s on 16 vCPUs (AMD EPYC).", "searches for saddles and their ends with a learned potential, and not DFT, 3 runs (109 atoms): 12 to 427 s each on one shared H100.", "turning groups about their bonds, with no energies: 3 s on 4 vCPUs (AMD EPYC).", "r²SCAN+rVV10 search for saddles and their ends in our DFT code, with the learned potential PET-MAD choosing the steps (109 atoms): 1,659 s on 16 vCPUs (AMD EPYC).", "rev-vdW-DF2 single point in our DFT code, with a search for lower electronic states, 2 runs (109 atoms): 222 to 328 s each on 16 vCPUs (Intel Xeon 6975P-C).", "RPBE single point in our DFT code, with a search for lower electronic states, 2 runs (109 atoms): 191 to 258 s each on 16 vCPUs (AMD EPYC, AMD EPYC 9755).", "HSE06-D3(BJ) single point in our DFT code, with a search for lower electronic states, 2 runs (109 atoms): 1,448 to 2,483 s each on 16 vCPUs (AMD EPYC 9755, Intel Xeon 6975P-C).", "rev-vdW-DF2 single points on 2 structures in our DFT code, with a search for lower electronic states (109 atoms): 586 s on 16 vCPUs (AMD EPYC 9755).", "RPBE single points on 2 structures in our DFT code, with a search for lower electronic states (109 atoms): 591 s on 16 vCPUs (Intel Xeon 6975P-C).", "HSE06-D3(BJ) single points on 2 structures in our DFT code, with a search for lower electronic states (109 atoms): 104 s on one H100.", "r²SCAN+rVV10 force constants by finite differences in our DFT code, 3 runs (109 atoms): 2,630 to 3,358 s each on 16 vCPUs (AMD EPYC 9755, Intel Xeon 6975P-C)."]}